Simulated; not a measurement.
{"formula": "TiNb2Se6", "space_group": "C2/m", "property": "plasma frequency and Fermi velocity", "method": {"name": "r²SCAN+rVV10", "program": "The DFT code and BoltzTraP2 26.3.1", "known_error": "In our tests on 28 metals, its plasma frequencies missed the measured ones by 13% in the median and were mostly too high, most of all in the magnets Fe and FeSn, at 1.7 and 2.6 times the measured."}, "notes": ["BoltzTraP2 interpolated the bands from 300 irreducible k-points. The sums over the Fermi surface are at 300 K, without spin–orbit coupling. The plasma frequency is Drude's, unscreened. All electrons are taken to have one mean free path λ, which isn't calculated. Correlations that make electrons heavier are left out."], "values": {"plasma_frequency_eV": 3.35, "rms_fermi_velocity_1e5_m_per_s": 4.11, "resistivity_times_mean_free_path_1e-16_ohm_m2": 19.0, "lowest_plasma_frequency_eV": 1.47, "highest_plasma_frequency_eV": 4.16, "resistivity_times_mean_free_path_along_best_axis_1e-16_ohm_m2": 12.5, "resistivity_times_mean_free_path_along_worst_axis_1e-16_ohm_m2": 84.8}, "structure": {"cell": {"a": 13.815, "b": 3.501, "c": 8.689, "beta": 109.46}, "sites": [["Ti", "2a", 0, 0, 0], ["Nb", "4i", 0.3305, 0, 0.6631], ["Se", "4i", 0.0249, 0, 0.3058], ["Se", "4i", 0.3122, 0, 0.3563], ["Se", "4i", 0.3615, 0, 0.9755]], "relaxed_in": "r²SCAN+rVV10", "starting_structure": "a calculated one from the Alexandria database"}, "ground_state": {"method": "r²SCAN+rVV10", "program": "dft", "energy_above_hull_meV_per_atom": 35, "magnetic_order": "none"}, "notes_on_the_results": {"notes": ["The plasma frequency is 4.16 eV along b, 3.76 at 26° from the normal to the ab plane and 1.47 along [10−1], with a root mean square of 3.35. On their own k-mesh, these sums have 0.56 states per eV and atom at the Fermi level.", "The resistivity times λ is 12.5 × 10⁻¹⁶ Ω m² along b, 15.2 at 26° from [101] and 84.8 along [10−1], with a harmonic mean of 19.0."]}, "run_times": {"this_property": ["r²SCAN+rVV10 single point with band energies, 3 runs (9 atoms, 288 k-points): from 11 s (bands at 121 k-points) to 17 s (bands at 320 k-points) on 16 vCPUs (AMD EPYC), summing to 44 s.", "BoltzTraP2, band interpolation and Boltzmann transport, 2 runs (9 atoms): 3 s (6 bands, 121 irreducible k-points) and 3 s (7 bands, 300 irreducible k-points) on 4 vCPUs (AMD EPYC).", "Together these used 12 vCPU-minutes."]}}